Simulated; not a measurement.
{"formula": "ScAgSn", "space_group": "P-62m", "property": "Mössbauer parameters", "of": {"nucleus": "119Sn"}, "method": {"name": "r²SCAN", "program": "dft", "known_error": "In our tests its isomer shifts missed 27 measured ones by 0.12 mm/s on average, and its splittings were typically a quarter off, and too large for tin(II)."}, "notes": ["The parameters are for atoms at rest. Velocities are for the γ ray of 23.87 keV. The splitting has the sign of eQVzz, for the excited level's tabulated quadrupole moment Q of −132 mb (Stone, IAEA, INDC(NDS)-0833, 2021). A site's number counts its element's sites in the structure's order.", "The isomer shift is against CaSnO₃ or SnO₂, from the density at the nucleus by a straight line that is fitted to the measured shifts of 27 sites. How well it ranks similar crystals hasn't been tested.", "Spin–orbit coupling is left out, which can move the gradients at and beside Sn. In our tests it moved some heavy elements' by next to nothing, and Bi's in Bi₂Se₃ by over half.", "The remaining notes are on the crystal's structure and ground state.", "A real form can lie above another if it is made at high pressure or temperature. DFT can also misrank two forms, as r²SCAN puts rutile above anatase, and hcp Co above bcc."], "caution": "The crystal's structure or ground state is in some doubt; see the notes after the results.", "structure": {"cell": {"a": 7.152, "c": 4.328}, "sites": [["Sc", "3f", 0.4316, 0, 0], ["Ag", "3g", 0.7524, 0, 0.5], ["Sn", "1a", 0, 0, 0], ["Sn", "2d", "1/3", "2/3", 0.5]], "relaxed_in": "r²SCAN", "starting_structure": "a calculated one from the Materials Project"}, "values": {"sites": {"Sn1": {"isomer_shift_mm_per_s": 1.67, "quadrupole_splitting_mm_per_s": -0.08, "Vzz_1e21_V_per_m2": 0.94, "asymmetry": 0, "Vzz_axis": "along c"}, "Sn2": {"isomer_shift_mm_per_s": 1.69, "quadrupole_splitting_mm_per_s": 0.62, "Vzz_1e21_V_per_m2": -7.51, "asymmetry": 0, "Vzz_axis": "along c"}}, "mean_isomer_shift_mm_per_s": 1.68}, "ground_state": {"method": "r²SCAN", "program": "dft", "energy_above_hull_meV_per_atom": 8, "magnetic_order": "none"}, "notes_on_the_results": {"notes": ["By Löwdin's projections, Sn1's valence shell holds 1.51 s and 3.63 p electrons, of which the p orbital along the axis of Vzz holds 1.21 electrons, and the two across it 1.21 each on average; Sn2's valence shell holds 1.45 s and 3.59 p electrons, of which the p orbital along the axis of Vzz holds 1.23 electrons, and the two across it 1.18 each on average. These counts move charge from anions to cations, so they compare only between sites with like neighbours, and to about 0.03 electron. In our tests an imbalance of under 0.2 electron followed the gradient poorly. In a few test crystals an s electron was worth about +3.6 mm/s of shift, and a p electron −0.4.", "The remaining notes are on the crystal's structure and ground state.", "The crystal lies 8 meV per atom above another structure of this formula, one built by analogy with a form of LuAgSn, in space group P6_3mc."]}, "run_times": {"this_property": ["r²SCAN single point with electric field gradients (9 atoms, 2,736 k-points): 19 s on 16 vCPUs (AMD EPYC).", "r²SCAN single point with electric field gradients (9 atoms, 1,215 k-points): 58 s on 4 vCPUs (Intel Xeon).", "r²SCAN single point (9 atoms, 588 k-points): 32 s on 4 vCPUs (AMD EPYC).", "Together these used 11 vCPU-minutes."]}}